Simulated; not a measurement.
{"formula": "ZrPt5As", "space_group": "P4/mmm", "property": "optical response and colour of a metal", "method": {"name": "r²SCAN", "program": "dft", "known_error": "In our tests on 21 metals, its reflectance near 633 nm missed the measured one by 4 percentage points in the median, but by 19 to 28 in copper, TiN and AuAl₂, and in an earlier test by 38 in VN."}, "notes": ["The spectrum is that of independent particles, without local fields or spin–orbit coupling. The free electrons' damping isn't calculated, but taken as 0.1 eV. The transitions between bands are smeared by 0.1 eV, and their lifetimes, which would smooth peaks and dips, are left out.", "A reflectance is a flat surface's at normal incidence, and the colour is that of its mirror reflection in daylight. They and ε are means over polarisations. The film is free-standing and has that mean ε, and the sunlight is AM1.5G. The sphere is far smaller than the wavelength, and a value for a range is a mean over photon energy.", "The lowest plasmon is taken as the first energy at which ε₁ rises through zero with an ε₂ under 2, or under 5 if that zero is sharp. The strongest peak of energy loss can lie far higher. Over 8 eV ε₁ often grazes zero, so the plasmon can be many eV wide, and another zero could have counted. Its energy hasn't been tested against measurement."], "structure": {"cell": {"a": 4.029, "c": 7.173}, "sites": [["Zr", "1a", 0, 0, 0], ["Pt", "1c", 0.5, 0.5, 0], ["Pt", "4i", 0, 0.5, 0.2791], ["As", "1d", 0.5, 0.5, 0.5]], "relaxed_in": "r²SCAN", "starting_structure": "a calculated one, made by putting other elements into a structure from the Materials Project or the Crystallography Open Database and relaxing it with the learned potential PET-OMat"}, "values": {"unscreened_plasma_energy_of_free_electrons_eV": 2.67, "least_unscreened_plasma_energy_over_polarisations_eV": 2.33, "polarisation_of_plasmon_and_onset": "across c", "lowest_plasmon_eV": 20.97, "interband_onset_eV": null, "reflectance_percent": {"450 nm": 61, "550 nm": 56, "633 nm": 55, "650 nm": 54}, "permittivity_at_633_nm": {"ε1": 14, "ε2": 29}, "interband_ε2": {"0.5 eV": 77, "0.75 eV": 40, "1 eV": 29, "1.25 eV": 24, "1.5 eV": 26, "2 eV": 29, "3 eV": 19, "5 eV": 11}, "colour_CIELAB": {"L*": 80, "a*": 0, "b*": -4, "C*": 4}, "sunlight_absorbed_by_an_opaque_piece_percent": 44, "daylight_through_a_10_nm_film_percent": 13, "width_of_hyperbolic_range_eV": 0.0, "absorption_of_a_small_sphere_in_water_um2_per_um3": {"400 to 700 nm": 9.1, "700 to 1350 nm": 3.6}, "mean_interband_ε2_from_800_to_2500_nm": 35}, "ground_state": {"method": "r²SCAN", "program": "dft", "energy_above_hull_meV_per_atom": 29, "magnetic_order": "none"}, "notes_on_the_results": {"notes": ["The free electrons' plasma energy is 2.67 eV (2.8 across c and 2.3 along c). The plasmon is given for light polarised across c, where the crystal conducts best. That polarisation's ε₁ first rises through zero at 0.30 eV, but with an ε₂ of 58 that is too damped to count as a plasmon. The lowest zero that is sharp, or has little loss, is the plasmon at 20.97 eV.", "Up to 8 eV, the mean ε₂ of the transitions between bands has local peaks of 79 at 0.5 eV and 35 at 2.4 eV. For light polarised across c, the ε₂ of the transitions between bands is already over 1 at 0.3 eV, the lowest energy that is looked at, so no onset is given. A clear window, in which it stays under 1 just above the plasmon, is looked for only where the plasmon lies under 5 eV.", "The absorption of a small sphere of it in water has no strong, clear peak between 0.5 and 5 eV, but rises to 47 μm² per μm³ by 5 eV. The sphere's plasmon needs ε₁ near −3.5 and a small ε₂.", "From 4.41 eV to 5.15 eV, ε₁ is negative for one polarisation and positive for another, and that is the widest of several such stretches. But to count as hyperbolic it has to be larger in size than ε₂ in both, and no such range is 0.05 eV wide. Within that stretch it comes nearest at 4.66 eV, where ε is −2.0 + 13i across c and 1.6 + 11i along c."]}, "run_times": {"this_property": ["r²SCAN single point with independent-particle optics (7 atoms, 486 k-points, 125 bands, k·p interpolation between the k-points): 77 s on 4 vCPUs (AMD EPYC)."]}}